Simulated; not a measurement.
{"formula": "BaAgF4", "space_group": "C2/c", "property": "band gap", "method": {"name": "HSE06, without phonons or spin–orbit coupling", "program": "dft", "known_error": "We have no test on such magnets, and in our tests on 44 magnetic insulators of 3d metals HSE06 missed the measured gap by 0.7 eV on average."}, "notes": ["The least direct gap is taken within one spin.", "Coordinates of k are in the reciprocal axes of the conventional cell.", "The remaining notes are on the crystal's structure and ground state.", "r²SCAN can choose the wrong magnetic order, or give one to a crystal that really has none."], "caution": "The crystal's structure or ground state is in some doubt; see the notes after the results.", "values": {"band_gap_eV": 2.83, "gap_type": "between opposite spins", "valence_top_at": "zone-boundary point k = (1, 0, 0)", "conduction_bottom_at": "zone-boundary point k = (0.5, 0.5, 0)", "least_direct_gap_eV": 3.72, "least_direct_gap_at": "zone-boundary point k = (1, 0, 0)", "sizes_of_the_largest_moments_within_atomic_spheres_μB": {"Ag": 0.59, "F": 0.11}}, "structure": {"cell": {"a": 10.943, "b": 4.764, "c": 7.81, "beta": 105.99}, "sites": [["Ag", "4c", 0.25, 0.25, 0], ["Ba", "4e", 0, 0.2572, 0.25], ["F", "8f", 0.0501, 0.2474, 0.9341], ["F", "8f", 0.2444, 0.0943, 0.3365]], "relaxed_in": "r²SCAN", "starting_structure": "a calculated one from the Alexandria database"}, "ground_state": {"method": "r²SCAN", "program": "dft", "energy_above_hull_meV_per_atom": 43, "band_gap_eV": 1.15, "magnetic_order": "ferromagnetic", "kind_of_order_is_decided_in_this_method": false}, "notes_on_the_results": {"notes": ["The valence top is in the majority spin, and the conduction bottom in the other.", "The remaining notes are on the crystal's structure and ground state.", "The crystal lies 43 meV per atom above another structure of this formula, one from OQMD in space group I4/mcm.", "The magnetic order is undecided, since the lowest states are too close to rank with confidence."]}, "run_times": {"this_property": ["HSE06 single point with band energies (12 atoms, 36 k-points, bands at 4 k-points, spin-polarised): 28 s on 16 vCPUs (AMD EPYC)."]}}